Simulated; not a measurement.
{"formula": "MgCu2Zn9", "space_group": "P6/mmm", "property": "plasma frequency and Fermi velocity", "method": {"name": "r²SCAN", "program": "The DFT code and BoltzTraP2 26.3.1", "known_error": "In our tests on 28 metals, its plasma frequencies missed the measured ones by 13% in the median and were mostly too high, most of all in the magnets Fe and FeSn, at 1.7 and 2.6 times the measured."}, "notes": ["BoltzTraP2 interpolated the bands from 1716 irreducible k-points. The sums over the Fermi surface are at 300 K, without spin–orbit coupling. The plasma frequency is Drude's, unscreened. All electrons are taken to have one mean free path λ, which isn't calculated. Correlations that make electrons heavier are left out."], "structure": {"cell": {"a": 8.36, "c": 2.835}, "sites": [["Mg", "1a", 0, 0, 0], ["Cu", "2c", "1/3", "2/3", 0], ["Zn", "3f", 0.5, 0, 0], ["Zn", "6m", 0.1816, 0.3632, 0.5]], "relaxed_in": "r²SCAN", "starting_structure": "a calculated one from the Alexandria database"}, "values": {"plasma_frequency_eV": 7.68, "rms_fermi_velocity_1e5_m_per_s": 11.8, "resistivity_times_mean_free_path_1e-16_ohm_m2": 10.3, "lowest_plasma_frequency_eV": 7.61, "highest_plasma_frequency_eV": 7.71, "resistivity_times_mean_free_path_along_best_axis_1e-16_ohm_m2": 9.96, "resistivity_times_mean_free_path_along_worst_axis_1e-16_ohm_m2": 10.5}, "ground_state": {"method": "r²SCAN", "program": "dft", "energy_above_hull_meV_per_atom": 55, "magnetic_order": "none"}, "notes_on_the_results": {"notes": ["The plasma frequency is 7.71 eV in the ab plane and 7.61 along c, with a root mean square of 7.68. On their own k-mesh, these sums have 0.23 states per eV and atom at the Fermi level.", "The resistivity times λ is 10.5 × 10⁻¹⁶ Ω m² in the ab plane and 9.96 along c, with a harmonic mean of 10.3."]}, "run_times": {"this_property": ["r²SCAN single point with band energies (12 atoms, 350 k-points, bands at 63 k-points): 16 s on 4 vCPUs (AMD EPYC).", "r²SCAN single point with band energies, 9 runs (12 atoms, 350 k-points): from 8 s (bands at 120 k-points) to 23 s (bands at 858 k-points) on 16 vCPUs (AMD EPYC), summing to 2.5 min.", "BoltzTraP2, band interpolation and Boltzmann transport, 5 runs (12 atoms, 7 bands): from 17 s (63 irreducible k-points) to 35 s (1,716 irreducible k-points) on 4 vCPUs (AMD EPYC), summing to 1.8 min.", "Together these used 49 vCPU-minutes."]}}